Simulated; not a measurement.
{"formula": "FeSi", "space_group": "P2_13", "property": "Bader charges", "method": {"name": "r²SCAN, with Bader's analysis of the density", "program": "our DFT code", "known_error": "In our tests on over 100 crystals, our DFT code's and VASP's mean charges of an element differed by 0.01 e in the median, and by about 0.3 e at most, in perchlorates, where our DFT code's match a calculation with all the electrons."}, "notes": ["Sites are numbered by element in the order of the structure's list, and are given only where an element's atoms differ by 0.05 e or more.", "A range is over the atoms of one site, which the magnetic order or its distortion makes unlike.", "A Bader charge is not an oxidation state: in a salt it's usually smaller, and in an alloy it also counts how the atoms share the space.", "Our own script averages the atoms' charges, and gives any maximum of the density on a bond between two like atoms of a non-metal or metalloid to those atoms.", "Electrons between the atoms, as in an electride, count as an atom's unless the density has a maximum there.", "The remaining notes are on the crystal's structure and ground state.", "r²SCAN can give a metal moments that are too large, or that the real one lacks, and can choose the wrong order."], "caution": "The crystal's structure or ground state is in some doubt; see the notes after the results.", "structure": {"cell": {"a": 4.445}, "sites": [["Fe", "4a", 0.1109, 0.1109, 0.1109], ["Si", "4a", 0.4052, 0.4052, 0.4052]], "relaxed_in": "r²SCAN", "starting_structure": "a calculated one from the Materials Project"}, "values": {"mean_charges_e": {"Fe": -0.21, "Si": 0.21}, "charges_of_unlike_sites_e": {"Fe": {"from": -0.25, "to": -0.18}}, "mean_basin_volumes_Å3": {"Fe": 10.8, "Si": 11.2}}, "ground_state": {"method": "r²SCAN", "program": "our DFT code", "energy_above_hull_meV_per_atom": 0, "magnetic_order": "antiferromagnetic", "kind_of_order_is_decided_in_this_method": false}, "notes_on_the_results": {"notes": ["The remaining notes are on the crystal's structure and ground state.", "The magnetic order is undecided, since the lowest states are too close to rank with confidence.", "In its magnetic order, a distortion strains the crystal by up to 1.5% and shifts atoms by up to 0.05 Å, which is averaged out in the structure that is given."]}, "run_times": {"this_property": ["Our DFT code, r²SCAN single point with Bader charges (16 atoms, 512 k-points, spin-polarised): 2.3 min on 16 vCPUs (Intel Xeon)."]}}